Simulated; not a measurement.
{"formula": "HfCuGe", "space_group": "I4/mmm", "property": "electric field gradients and quadrupole couplings", "method": {"name": "r²SCAN", "program": "dft", "known_error": "In our tests on 74 crystals, 83 quadrupole couplings of various elements lay typically 10% from the measured ones, and within 25% four times in five, though small ones can be far off."}, "notes": ["The gradients are for atoms at rest. Vzz is the tensor's principal value of largest size. A coupling is the size of eQVzz/h, for the isotope's tabulated quadrupole moment Q (Stone, IAEA, INDC(NDS)-0833, 2021).", "Spin–orbit coupling is left out, which can move the gradients at and beside Hf. In our tests it moved some heavy elements' by next to nothing, and Bi's in Bi₂Se₃ by over half."], "caution": "Some of these results are doubtful; see the notes after them.", "structure": {"cell": {"a": 3.766, "c": 13.451}, "sites": [["Hf", "4e", 0, 0, 0.1692], ["Cu", "4c", 0, 0.5, 0], ["Ge", "4e", 0, 0, 0.3729]], "relaxed_in": "r²SCAN", "starting_structure": "a calculated one from the Materials Project"}, "values": {"sites": {"Hf": {"Vzz_1e21_V_per_m2": -0.61, "asymmetry": 0.0, "isotope": "177Hf", "quadrupole_coupling_size_MHz": 49.9, "highest_NQR_line_MHz": 10.7}, "Cu": {"Vzz_1e21_V_per_m2": -1.35, "asymmetry": 0.86, "Vzz_axis": "at right angles to c", "isotope": "63Cu", "quadrupole_coupling_size_MHz": 7.16, "highest_NQR_line_MHz": 4.0}, "Ge": {"Vzz_1e21_V_per_m2": 5.62, "asymmetry": 0.0, "isotope": "73Ge", "quadrupole_coupling_size_MHz": 26.6, "highest_NQR_line_MHz": 4.44}}}, "ground_state": {"method": "r²SCAN", "program": "dft", "energy_above_hull_meV_per_atom": 0, "magnetic_order": "none"}, "notes_on_the_results": {"notes": ["By Löwdin's projections, Cu's d orbitals hold 9.69 electrons, and dxy + dx²−y² − (dxz + dyz)/2 − dz² is −0.04, with z along the axis of Vzz. These counts move charge from anions to cations, so they compare only between sites with like neighbours, and to about 0.03 electron. A positive imbalance makes Vzz more positive, but uneven p orbitals, which aren't counted, often outweigh it.", "At Hf and Ge, a coarser mesh of k-points may change the gradient by up to a quarter, or by 0.04 × 10²¹ V/m² where it is small.", "Where the asymmetry is near 1, Vzz's sign and axis say little."]}, "run_times": {"this_property": ["r²SCAN single point with electric field gradients (6 atoms, 4,096 k-points): 12 s on 16 vCPUs (AMD EPYC).", "r²SCAN single point with electric field gradients (6 atoms, 1,944 k-points): 13 s on 4 vCPUs (AMD EPYC).", "r²SCAN single point (6 atoms, 1,125 k-points): 19 s on 4 vCPUs (AMD EPYC).", "Together these used 5.3 vCPU-minutes."]}}